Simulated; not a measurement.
{"formula": "Tb3CuSnS7", "space_group": "P6_3", "property": "point defect", "of": {"defect": "N on S's site", "site": ["S", "2b", "1/3", "2/3", 0.815]}, "method": {"name": "HSE06 supercell at one k-point, with the atoms held where r²SCAN left them after a search in PBEsol, and corrected for its size", "program": "VASP 6.6.1, with our DFT code for the band gap and the permittivities, and pydefect 0.10.1 for the correction", "known_error": "Only two deep acceptors' levels were checked, which were 0.06 and 0.13 eV deeper than measured; it binds localised holes less deeply than our study in r²SCAN, by up to 2 eV in the widest gaps."}, "notes": ["Charges from +1 to −1 were calculated, in a supercell of 48 atoms whose images lie 9.8 Å apart. There, at one mean-value k-point, away from Γ, VASP relaxed twelve defect structures with PBEsol, and then, with r²SCAN, the best at each charge that the defect held. A relaxation stops, often at its first step in the second functional, once it is predicted to gain under 4 meV more in the first or 8 meV in the second, and that gain is counted. One that runs out of steps may have up to 50 meV left. The size correction (after Kumagai and Oba) uses a static permittivity of 14.5 to 15.6 by axis. Of three sites it is on the one that is lowest at a charge of −1, by 0.40 and 0.45 eV in PBEsol. Its other charges were started only there, and on another site its levels may differ.", "Only the nearest neighbours are listed, so longer bonds may be left out.", "The remaining notes are on the crystal's structure and ground state.", "Tb is calculated as trivalent, with its 4f electrons held in the core, so their moment and levels are left out. Its PAW file is pslibrary's, regenerated with an added f projector that was set by agreement with VASP.", "r²SCAN puts Cu's and Ag's filled d levels too high, so such a compound's gap is typically 0.6 to 1.1 eV too narrow, and can close.", "The ground state's values with spin–orbit coupling are our DFT code's without it, plus the changes that VASP finds in r²SCAN, since our DFT code can't add it with our PAW files that hold 4f electrons in the core."], "caution": "Some of these results are doubtful; see the notes after them.", "values": {"host_band_gap_eV": 2.56, "stable_charges": [0, -1], "further_charges_may_be_stable": true, "transition_levels": [{"charges": "0/-1", "above_valence_band_eV": 0.74, "below_conduction_band_eV": 1.83}]}, "structure": {"cell": {"a": 9.756, "c": 6.251}, "sites": [["Tb", "6c", 0.1522, 0.3601, 0], ["Cu", "2a", 0, 0, 0.1122], ["Sn", "2b", "1/3", "2/3", 0.4342], ["S", "2b", "1/3", "2/3", 0.815], ["S", "6c", 0.0829, 0.5615, 0.2555], ["S", "6c", 0.1152, 0.2604, 0.5802]], "relaxed_in": "r²SCAN", "starting_structure": "a calculated one from the Materials Project"}, "ground_state": {"method": "r²SCAN", "program": "our DFT code", "energy_above_hull_meV_per_atom": 1, "magnetic_order_without_4f_moments": "none"}, "notes_on_the_results": {"notes": ["VASP then ran HSE06 on two of the defect's structures and on the perfect cell, with the atoms held. Those are the states that were stable in r²SCAN or might become so, and the hybrid hasn't tested any other charge. The valence-band top is the perfect cell's highest level, moved by r²SCAN's step from its k-point to the true top, and the gap of 2.6 eV is HSE06's by our DFT code. These values leave out spin–orbit coupling, which hardly changes the ground state's gap. The 4f electrons of Tb are held in the core, so any band edge, level or trapping that they would bring is left out.", "As the Fermi level rises through the gap, the defect's charge goes from 0 to −1. (0/−1) lies 0.74 eV above the valence-band top and 1.83 eV below the conduction-band bottom. No positive state was found to be stable in the gap (but no starting structure put a second hole into the first one's distortion).", "Counting from the valence-band top, the study from r²SCAN's energies, in the same gap, has (0/−1) at 0.79 eV. That study's energy at a charge of 0 isn't plain r²SCAN's, whose self-interaction tends to spread a carrier. The trapped hole's energy is taken from its orbital, as calculated in the same structure without that carrier.", "At a charge of −1, it has 1 Sn at 2.05 Å and 3 Tb at 2.42 to 2.51 Å, where S had 1 Sn at 2.38 Å and 3 Tb at 2.85 Å. At a charge of 0, with one unpaired electron and 51% of the atoms' spin on one Cu, it has 1 Sn at 2.06 Å and 3 Tb at 2.34 to 2.47 Å, where S had 1 Sn at 2.38 Å and 3 Tb at 2.85 Å.", "With self-interaction taken out, the study in r²SCAN traps a hole 0.79 eV from the valence-band top, at a charge of 0. Methods can differ by half an eV or more on such a carrier, even on one structure.", "HSE06 often makes so wide a gap too narrow, by a few tenths of an eV or, in the widest, by over 2 eV, so levels may lie further from one edge or both than is given, and one just inside the true gap may be missed."]}, "run_times": {"this_property": ["Our DFT code, r²SCAN single point (24 atoms, 36 k-points): 23 s on 4 vCPUs (AMD EPYC).", "Our DFT code, HSE06 single point with band energies (24 atoms, 36 k-points, bands at 1 k-point): 4.8 min on 16 vCPUs (AMD EPYC).", "Our DFT code, r²SCAN single point with band energies (24 atoms, 45 k-points, bands at 4 k-points): 35 s on 4 vCPUs (AMD EPYC).", "Our DFT code, r²SCAN DFPT Γ-point phonons, permittivity and Born charges with their ground state (24 atoms, 45 k-points, 288-point k-mesh for the field's response in a reduced basis): 32 min on 16 vCPUs (AMD EPYC).", "pydefect, finite-size charge corrections, 19 runs: 2 to 3 s each on 4 vCPUs (Intel Xeon), summing to 40 s.", "Its runs, timed or not, include those on the perfect crystal, and the semilocal search for the defect's structures."]}}